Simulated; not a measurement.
{"formula": "Ag3Hg2In3Te8", "space_group": "P-4", "property": "lattice thermal conductivity", "of": {"temperature_K": 300}, "method": {"name": "the phonons' Boltzmann equation with three-phonon, four-phonon and isotope scattering, and wave-like tunnelling between branches, on forces from r²SCAN+rVV10", "program": "The DFT code, phono3py 4.13 and FourPhonon 1.3, with our own scripts for the force constants", "known_error": "In our test of r²SCAN near 300 K on 7 crystals with such strongly damped phonons, it was typically a factor of 1.4 from the measured value, and mostly too low."}, "notes": ["The crystal is taken as perfectly ordered, and any mixing of its elements on one kind of site, as in a solid solution, would usually lower the conductivity, and greatly if their masses differ widely.", "The conductivity is a mean over directions, for the perfect lattice as it is at 0 K, whether or not that survives to this temperature.", "The force constants were fitted to the forces in 86 randomly displaced supercells, without the long-range forces of Born charges, for which the crystal's gap in r²SCAN+rVV10 is too narrow.", "The strongest bonds set the cubic forces' share, which says little of a loosely held atom.", "The carriers' medians are weighted by the heat that each mode carries, and that of the free path needn't be the product of the other two. These medians follow whichever modes still carry the heat, so more scattering can raise them.", "Branches are counted from the lowest at each wavevector.", "The phonons' mesh has 405 wavevectors, and a listed mode's share of the heat is that of all its equivalent wavevectors together. The modes nearest Γ also stand for the longer waves that the mesh misses, so their shares, and those of the lowest frequencies, depend on the mesh. The four-phonon rates are sampled at random, so the lifetime and share of a mode that is scattered mostly that way can be far off.", "Tunnelling between branches is in the conductivity, and is left out of the shares of the heat and of the medians.", "This cell is nearly made up of copies of a smaller one, whose branches it folds together, so tunnelling's share isn't settled. In our test, on structures that a learned potential relaxed and with its forces, practically pure MgO, Si and AlN in cells of 16 to 64 atoms got 11 to 25% less conductivity than in their own cells, and up to 22% of it counted as tunnelling, against under 1%.", "An element's sites are numbered in the order in which the structure lists them.", "Wavevectors q are in the reciprocal axes of the conventional cell.", "The values leave out spin–orbit coupling.", "The remaining notes are on the crystal's structure and ground state.", "The ground state's band edges weren't searched for again with spin–orbit coupling, so its gap with that may be too wide. The ground state's two gaps alone don't show whether spin–orbit coupling has inverted the bands.", "r²SCAN+rVV10 puts Cu's and Ag's filled d levels too high, so such a compound's gap is typically 0.6 to 1.1 eV too narrow, and can close.", "With spin–orbit coupling a gap in r²SCAN+rVV10 is usually too narrow, unless the bands are inverted, so it needn't be nearer the real one than the gap without."], "caution": "Some of these results are doubtful; see the notes after them.", "values": {"conductivity_W_per_m_K": 0.68, "conductivity_by_axis_W_per_m_K": {"a": 0.73, "b": 0.73, "c": 0.57}, "isotopically_pure_conductivity_W_per_m_K": 0.68, "conductivity_in_100_nm_grains_W_per_m_K": 0.5, "conductivity_by_axis_within_one_100_nm_grain_W_per_m_K": {"a": 0.53, "b": 0.53, "c": 0.42}, "frequency_below_which_heat_is_carried_in_100_nm_grains_cm-1": {"50%": 30, "90%": 76}, "percent_of_heat_by_the_lowest_three_branches_in_100_nm_grains": 38, "lattice_thermal_diffusivity_mm2_per_s": 0.56, "isochoric_heat_capacity_MJ_per_m3_K": 1.2, "heat_carriers": {"median_free_path_nm": 28, "median_speed_km_per_s": 1.5, "median_lifetime_ps": 13, "percent_of_heat_capacity_that_carries_half_the_heat": 0.46}, "frequency_below_which_heat_is_carried_cm-1": {"50%": 17, "90%": 71}, "percent_of_heat_by_frequency_cm-1": {"0 to 10": 25, "10 to 20": 27, "20 to 30": 11, "30 to 40": 8, "40 to 50": 4, "50 to 60": 5, "60 to 70": 8, "70 to 80": 6, "over 80": 5}, "percent_of_heat_by_branch": {"1": 28, "2": 20, "3": 6, "4": 1, "5": 1, "6": 1, "7 to 48": 43}, "modes_that_carry_the_most_heat": [{"branch": 1, "at": "q = (1/9, 0, 0)", "equivalent_wavevectors": 4, "frequency_cm-1": 9, "speed_km_per_s": 1.6, "lifetime_ps": 120, "percent_of_heat": 7.5}, {"branch": 2, "at": "q = (1/9, 0, 0)", "equivalent_wavevectors": 4, "frequency_cm-1": 10, "speed_km_per_s": 1.5, "lifetime_ps": 120, "percent_of_heat": 7.0}, {"branch": 1, "at": "q = (1/9, 0, 1/5)", "equivalent_wavevectors": 8, "frequency_cm-1": 8, "speed_km_per_s": 1.0, "lifetime_ps": 130, "percent_of_heat": 5.8}, {"branch": 3, "at": "q = (0, 0, 1/5)", "equivalent_wavevectors": 2, "frequency_cm-1": 15, "speed_km_per_s": 2.9, "lifetime_ps": 38, "percent_of_heat": 3.5}, {"branch": 2, "at": "q = (1/9, 1/9, 1/5)", "equivalent_wavevectors": 8, "frequency_cm-1": 12, "speed_km_per_s": 1.2, "lifetime_ps": 62, "percent_of_heat": 3.3}, {"branch": 2, "at": "q = (1/9, 0, 1/5)", "equivalent_wavevectors": 8, "frequency_cm-1": 12, "speed_km_per_s": 1.4, "lifetime_ps": 36, "percent_of_heat": 3.1}, {"branch": 8, "at": "q = (1/9, 0, 1/5)", "equivalent_wavevectors": 8, "frequency_cm-1": 25, "speed_km_per_s": 2.3, "lifetime_ps": 14, "percent_of_heat": 3.0}, {"branch": 2, "at": "q = (1/9, 1/9, 0)", "equivalent_wavevectors": 4, "frequency_cm-1": 13, "speed_km_per_s": 1.5, "lifetime_ps": 60, "percent_of_heat": 2.9}], "heat_capacity_weighted_anharmonic_linewidth_percent_of_frequency": 5.5, "cubic_forces_at_classical_thermal_displacements_percent_of_harmonic": 24, "four_phonon_percent_of_heat_carrying_phonons_scattering": 37, "tunnelling_percent_of_conductivity": null}, "structure": {"cell": {"a": 6.488, "c": 12.83}, "sites": [["Ag", "1a", 0, 0, 0], ["Ag", "2g", 0, 0.5, 0.2454], ["Hg", "1b", 0, 0, 0.5], ["Hg", "1d", 0.5, 0.5, 0.5], ["In", "1c", 0.5, 0.5, 0], ["In", "2g", 0, 0.5, 0.7504], ["Te", "4h", 0.2463, 0.2478, 0.1237], ["Te", "4h", 0.2452, 0.747, 0.3711]], "relaxed_in": "r²SCAN+rVV10", "starting_structure": "a calculated one from the Materials Project"}, "ground_state": {"method": "r²SCAN+rVV10", "program": "dft", "energy_above_hull_meV_per_atom": 3, "magnetic_order": "none"}, "notes_on_the_results": {"notes": ["The conductivity would be 74% higher without four-phonon scattering, and unchanged in the relaxation-time approximation.", "Our own correction for the longest sound waves, which phono3py's mesh samples poorly, gives 15% of the conductivity.", "The grains' walls are taken to scatter every phonon. The conductivity in grains includes 0.10 W/(m K) of tunnelling, which was calculated again with the walls' scattering added to the modes' widths. The values by axis within one grain include tunnelling.", "Tunnelling isn't calculated again for the mean values without four-phonon scattering and with one isotope of each element, but is held at 0.10 W/(m K).", "By the fitted force constants, the lowest optical mode at Γ is 16 cm⁻¹, with 75% of its kinetic energy on Hg (39% on Hg2 and 36% on Hg1) and 22% on Te (20% on Te2); and the lowest mode of the waves that double the cell, at Z, is 16 cm⁻¹, moving the atoms mostly perpendicular to c, with 64% of its kinetic energy on Hg (37% on Hg1 and 27% on Hg2) and 31% on Te (27% on Te2). Under 40 cm⁻¹ the fit can be off by tens of cm⁻¹, and can hide a weak instability. A mode can be low because its atoms are heavy, so these shares needn't show which atom is held most loosely.", "At 300 K its phonons are strongly damped. Heat then also shifts their frequencies, which is left out, and can change the value by a third or more.", "A separate calculation of its harmonic spectrum, by frozen waves, found no imaginary mode at its own wavevectors."]}, "run_times": {"this_property": ["Drawing of randomly displaced supercells: 1 s on 4 vCPUs (AMD EPYC).", "r²SCAN+rVV10 single point, 73 runs: from 68 s (48 atoms, 12 k-points) to 6.2 min (64 atoms, 12 k-points) on 4 vCPUs, summing to 3.0 h.", "r²SCAN+rVV10 single point, 17 runs: from 45 s (64 atoms, 8 k-points) to 2.5 min (80 atoms, 36 k-points) on 16 vCPUs, summing to 24 min.", "phono3py and FourPhonon, phonon Boltzmann transport with three-phonon scattering and randomly sampled four-phonon processes, after a fit of force constants to given forces (16 atoms, 405 three-phonon q-points): 4.1 min on 16 vCPUs (AMD EPYC).", "Together these used 20 vCPU-hours."]}}